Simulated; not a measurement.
{"formula": "BaLa2O4", "space_group": "Pnma", "property": "point defect", "of": {"defect": "K on Ba's site"}, "method": {"name": "r²SCAN supercell at one k-point, searched from several starting structures in PBEsol, corrected for its size, and set against HSE06's band edges", "program": "VASP 6.6.1, with our DFT code for the band edges and the permittivity, and pydefect 0.10.1 for the correction", "known_error": "Twenty-four acceptors' levels were 0.26 eV from measured ones on average, and mostly too deep; formation energies were 0.5 eV off for Schottky and Frenkel pairs, nearly all in halides, and a like calculation of neutral oxygen vacancies was 0.8 eV off."}, "notes": ["Charges from +1 to −1 were calculated, in a supercell of 84 atoms whose images lie 10.7 Å apart. There, at one mean-value k-point, away from Γ, VASP relaxed eight defect structures with PBEsol, and then, with r²SCAN, the best at each charge that the defect held. A relaxation stops, often at its first step in the second functional, once it is predicted to gain under 4 meV more in the first or 8 meV in the second, and that gain is counted. One that runs out of steps may have up to 50 meV left. The size correction (after Kumagai and Oba) uses a static permittivity of 24 to 32 by axis.", "This K has no valence electron left to give once the defect's charge is −1, so at +1 the further holes are on the host's atoms, some of which may have formed a new bond. Only the nearest neighbours are listed, so longer bonds may be left out. HSE06 often makes so wide a gap too narrow, by a few tenths of an eV or, in the widest, by over 2 eV, so levels may lie further from one edge or both than is given, and one just inside the true gap may be missed. The edges' error also passes into the formation energies of charged states, and of those with a shallow or localised carrier.", "The remaining notes are on the crystal's structure and ground state.", "The gap in r²SCAN is typically 20 to 30% too narrow, by our tests."], "caution": "Some of these results are doubtful; see the notes after them.", "values": {"host_band_gap_eV": 4.55, "stable_charges": [-1], "further_charges_may_be_stable": true, "transition_levels": [], "formation_energy_with_fermi_level_at_valence_band_top_eV": {"-1": 1.8}, "formation_energy_with_fermi_level_in_mid_gap_eV": -0.47, "growth_for_these_energies": {"favours_the_defect": "most", "chemical_potentials_from_elements_at_0_K_eV": {"K": -1.7, "Ba": -4.51}, "in_equilibrium_with": ["O₂ gas at 1000 K and 1 bar", "solid La₂O₃ from the Materials Project", "solid KLaO₂ from the Materials Project"]}}, "structure": {"cell": {"a": 10.715, "b": 3.703, "c": 12.652}, "sites": [["Ba", "4c", 0.2508, 0.25, 0.1456], ["La", "4c", 0.0733, 0.25, 0.8851], ["La", "4c", 0.0844, 0.25, 0.3886], ["O", "4c", 0.0684, 0.25, 0.5778], ["O", "4c", 0.2852, 0.25, 0.8219], ["O", "4c", 0.3726, 0.25, 0.5164], ["O", "4c", 0.4915, 0.25, 0.2837]], "relaxed_in": "r²SCAN", "starting_structure": "a calculated one from the Materials Project"}, "ground_state": {"method": "r²SCAN", "program": "our DFT code", "energy_above_hull_meV_per_atom": 0, "magnetic_order": "none"}, "notes_on_the_results": {"notes": ["Aligned by the mean electrostatic potential, HSE06's valence-band top lies 0.72 eV below r²SCAN's, and its conduction-band bottom 0.25 eV above r²SCAN's, whose gap is 3.58 eV with the supercell's settings. Unless it is said below, a deep level stays put while those edges move, so its depth changes by that edge's shift.", "At a charge of −1, it has 8 O at 2.89 to 3.24 Å and 2 La at 3.49 to 3.53 Å, where Ba had 8 O at 2.80 to 3.12 Å and 2 La at 3.55 to 3.60 Å. At a charge of +1, it has 8 O at 2.61 to 3.13 Å, where Ba had 8 O at 2.80 to 3.12 Å, and one O atom has moved 1.2 Å off its site.", "The following capture's numbers are only for information, and aren't settled, since the energy of one of its two charges isn't. At a charge of 0 the defect can capture an electron from the conduction-band bottom, which frees 3.97 eV. The atoms then move, by 2.7 amu^½ Å in mass-weighted distance, and give 0.83 eV to phonons, so the emission peaks at 3.15 eV. Of that relaxation, 0.30 eV is the correction for the cell's size, mostly for the ions' polarisation beyond it. The motion and its forces are only those within the cell. By the forces that set off that motion, the phonons' mean energy is 44 meV, and so the Huang–Rhys factor is 19. That makes the band 0.45 eV wide at half its height in the cold, and 0.54 eV at 300 K. The two states' parabolas cross 3.0 eV up, which is the classical barrier to capture without light. Any error in HSE06's gap passes into these energies. This capture is at the level (0/−1), 0.57 eV above the valence-band top and 3.97 eV below the conduction-band bottom. That isn't among the levels above, since the state at a charge of 0 misses being stable by 0.13 eV where it comes nearest. In that state the hole traps itself. 63% of its orbital is on one O, with 8% on one La and 13% in all on two more O, up to 4.6 Å away. The first O's 3 bonds to La, of 2.38 to 2.48 Å, lengthen by between 0.09 and 0.15 Å, its bond to Ba, of 2.79 Å, hardly changes, and its bond to K, of 2.90 Å, shortens by 0.06 Å.", "Much of the conduction-band bottom lies on La, whose 4f levels r²SCAN misplaces, so the defect's levels are less sure than usual.", "At a charge of +1, but for the move of the valence-band top to HSE06's, holes are bound hardly more deeply than in the perfect crystal, if at all, and may lie on the host. So that charge isn't counted. Whether a charge more positive than −1 is stable isn't known, since that turns on an energy that this method can't give.", "These numbers aren't settled, and are only for information. With the Fermi level at the valence-band top, the formation energy came out at 0.40 eV at a charge of +1 and 1.23 eV at 0. Counted from the valence-band top, the runs put the level (+1/−1) at 0.70 eV.", "O₂ is taken as no richer than at 1000 K and 1 bar, and all else is at 0 K. With the Fermi level less than 2.75 eV below the conduction-band bottom its energy is below zero, so it would form until it had pushed the Fermi level back.", "The remaining notes are on the crystal's structure and ground state.", "Learned potentials relaxed some other structures of this formula and put them higher, and DFT didn't calculate them, so one may still be lower."]}, "run_times": {"this_property": ["Our DFT code, r²SCAN single point (28 atoms, 20 k-points): 31 s on 4 vCPUs (AMD EPYC).", "Our DFT code, HSE06 single point with band energies (28 atoms, 12 k-points, bands at 2 k-points): 4.3 min on 16 vCPUs (AMD EPYC).", "Our DFT code, r²SCAN single point with band energies (28 atoms, 48 k-points, bands at 4 k-points): 13 s on 16 vCPUs (AMD EPYC).", "Our DFT code, r²SCAN DFPT Γ-point phonons, permittivity and Born charges with their ground state (28 atoms, 20 k-points, further k-points of its own for the field's response): 88 s on 16 vCPUs (AMD EPYC).", "pydefect, finite-size charge corrections, 15 runs: 2 to 6 s each on 4 vCPUs, summing to 55 s.", "Its runs, timed or not, include those on the perfect crystal, and any on an element, but not those behind its hull of competing phases."]}}